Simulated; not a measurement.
{"formula": "YRhC2", "space_group": "Amm2", "property": "orbital make-up of the electronic states", "method": {"name": "r²SCAN, with Löwdin's projections of the states", "program": "our DFT code", "known_error": "In our tests on 61 crystals, our DFT code and VASP agreed within 0.05 eV on a centre and 1 point on a share nine times in ten, but another choice of orbitals often changes a share by 10 to 60% of itself, and typically moves a centre by 0.1 eV, or by 0.3 for an early metal's d and 0.7 for a metal's p."}, "notes": ["Our DFT code projects the states on free atoms' orbitals, made orthogonal by Löwdin's method, and our own script averages over energy, so counts and shares are approximate.", "A shell's centre is the mean energy of the middle 80% of its filled states, over all its element's atoms, and its marks are the means around their 10% and 90% points. Its count includes its share of the bonds, so a formally empty shell has one too.", "Energies are from the Fermi level, and states are counted down to −12 eV, or −17 for Y 4d and C 2p. A shell may have gaps between its marks, so its centre is a mean and needn't be a level. Weight in a distant band can pull a mark far out, and the centre too.", "Densities of states are of both spins, and are converged to about 5%, except beside narrow peaks and in dips. Those at the Fermi level are averaged over about 0.1 eV, so beside a steep edge they take in its tail.", "The rest of the states lies in shells that aren't named, such as most elements' outer s, or in no orbital, as between the atoms. Most metals' empty p shells aren't projected on, so their neighbours' counts and shares take in part of that weight.", "The d shell of Y is wide enough to take in part of the neighbours' states, so its weight in the filled states and at the Fermi level can be too high."], "structure": {"cell": {"a": 3.521, "b": 4.666, "c": 6.495}, "sites": [["Y", "2a", 0, 0, 0], ["Rh", "2b", 0.5, 0, 0.3758], ["C", "4e", 0.5, 0.144, 0.6872]], "relaxed_in": "r²SCAN", "starting_structure": "a calculated one from the Alexandria database"}, "values": {"filled_shells": {"Y 4d": {"electrons_per_atom": 1.8, "centre_eV": -3.71, "lower_mark_eV": -9.6, "upper_mark_eV": -0.8}, "Rh 4d": {"electrons_per_atom": 8.1, "centre_eV": -2.96, "lower_mark_eV": -6.4, "upper_mark_eV": -1.0}, "C 2p": {"electrons_per_atom": 3.2, "centre_eV": -5.34, "lower_mark_eV": -10.3, "upper_mark_eV": -1.6}}, "states_at_the_fermi_level_per_eV_per_atom": 0.18, "mean_states_per_eV_per_atom_in_ranges_from_the_fermi_level": {"−1.5 to 0 eV": 0.45, "−0.3 to 0 eV": 0.16, "0 to 0.3 eV": 0.2, "0 to 1.5 eV": 0.26}, "shares_at_the_fermi_level_percent": {"Rh 4d": 38, "Y 4d": 25, "C 2p": 25, "the rest": 11}, "states_at_the_fermi_level_per_eV_per_atom_of_its_element": {"Y 4d": 0.19, "Rh 4d": 0.28, "C 2p": 0.093}}, "ground_state": {"method": "r²SCAN", "program": "our DFT code", "energy_above_hull_meV_per_atom": 13, "magnetic_order": "none"}, "notes_on_the_results": {"notes": ["Within 1.5 eV of the Fermi level the density of states, per eV and atom and averaged over about 0.1 eV, is highest (0.71) at −0.95 eV. Within 1.5 eV of the Fermi level it is lowest (0.15) at −0.20 eV."]}, "run_times": {"this_property": ["Our DFT code, r²SCAN single point with density of states (4 atoms, 810 k-points, 5,491-point k-mesh for the density of states): 32 s on 4 vCPUs (AMD EPYC)."]}}